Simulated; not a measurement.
{"formula": "CsSrMn2Br8", "space_group": "P-3", "property": "Bader charges", "method": {"name": "r²SCAN+U+rVV10 (U = 1.7 eV on Mn), with Bader's analysis of the density", "program": "our DFT code", "known_error": "In our tests on over 100 crystals, our DFT code's and VASP's mean charges of an element differed by 0.01 e in the median, and by about 0.3 e at most, in perchlorates, where our DFT code's match a calculation with all the electrons."}, "notes": ["Sites are numbered by element in the order of the structure's list, and are given only where an element's atoms differ by 0.05 e or more.", "A Bader charge is not an oxidation state: in a salt it's usually smaller, and in an alloy it also counts how the atoms share the space.", "Our own script averages the atoms' charges, and gives any maximum of the density on a bond between two like atoms of a non-metal or metalloid to those atoms.", "Electrons between the atoms, as in an electride, count as an atom's unless the density has a maximum there.", "The remaining notes are on the crystal's structure and ground state.", "r²SCAN+U+rVV10 can choose the wrong magnetic order, or give one to a crystal that really has none."], "caution": "The crystal's structure or ground state is in some doubt; see the notes after the results.", "values": {"mean_charges_e": {"Cs": 0.87, "Sr": 1.59, "Mn": 1.32, "Br": -0.64}, "charges_of_unlike_sites_e": {"Br1": -0.57, "Br2": -0.66}, "mean_basin_volumes_Å3": {"Cs": 40.6, "Sr": 19.5, "Mn": 14.4, "Br": 40.4}}, "structure": {"cell": {"a": 6.853, "c": 10.169}, "sites": [["Cs", "1a", 0, 0, 0], ["Sr", "1b", 0, 0, 0.5], ["Mn", "2d", "1/3", "2/3", 0.2383], ["Br", "2d", "1/3", "2/3", -0.0021], ["Br", "6g", 0.0194, 0.3523, 0.6867]], "relaxed_in": "r²SCAN+U+rVV10 (U = 1.7 eV on Mn)", "starting_structure": "a calculated one from the Alexandria database"}, "ground_state": {"method": "r²SCAN+U+rVV10", "program": "our DFT code", "energy_above_hull_meV_per_atom": 125, "magnetic_order": "ferromagnetic"}, "notes_on_the_results": {"notes": ["The remaining notes are on the crystal's structure and ground state.", "The ground state's Fermi level lies about 0.2 eV below a gap of about 4.0 eV, with 1 hole between them for every 12 atoms.", "The crystal comes out as a metal with its U, which suits insulators: a U favours moments, and an order of charges or orbitals that would open a gap can be missed."]}, "run_times": {"this_property": ["Our DFT code, r²SCAN+U+rVV10 single point with Bader charges (12 atoms, 288 k-points, spin-polarised): 92 s on 16 vCPUs (Intel Xeon)."]}}